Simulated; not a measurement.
{"formula": "ZrCoPt2", "space_group": "P4/mmm", "property": "plasma frequency and Fermi velocity", "method": {"name": "r²SCAN", "program": "The DFT code and BoltzTraP2 26.3.1", "known_error": "In our tests on 28 metals, its plasma frequencies missed the measured ones by 13% in the median and were mostly too high, most of all in the magnets Fe and FeSn, at 1.7 and 2.6 times the measured."}, "notes": ["BoltzTraP2 interpolated the bands from 405 irreducible k-points. The sums over the Fermi surface are at 300 K, without spin–orbit coupling. The plasma frequency is Drude's, unscreened. All electrons are taken to have one mean free path λ, which isn't calculated. Correlations that make electrons heavier are left out.", "These are the figures of the magnetic order that is given, and can change much with that order.", "The remaining notes are on the crystal's structure and ground state.", "r²SCAN puts the magnetic metals Cr, Fe and Co too low in energy beside many of their compounds, so one that has been made can seem unstable, most of all where that element is among its competing phases.", "r²SCAN can give a metal moments that are too large, or that the real one lacks, and can choose the wrong order."], "structure": {"cell": {"a": 3.944, "c": 3.947}, "sites": [["Zr", "1a", 0, 0, 0], ["Co", "1c", 0.5, 0.5, 0], ["Pt", "2e", 0, 0.5, 0.5]], "relaxed_in": "r²SCAN", "starting_structure": "a calculated one from the Alexandria database"}, "values": {"plasma_frequency_eV": 2.98, "rms_fermi_velocity_1e5_m_per_s": 4.37, "resistivity_times_mean_free_path_1e-16_ohm_m2": 32.1, "lowest_plasma_frequency_eV": 2.49, "highest_plasma_frequency_eV": 3.19, "resistivity_times_mean_free_path_along_best_axis_1e-16_ohm_m2": 26.1, "resistivity_times_mean_free_path_along_worst_axis_1e-16_ohm_m2": 60.0}, "ground_state": {"method": "r²SCAN", "program": "dft", "energy_above_hull_meV_per_atom": 51, "magnetic_order": "antiferromagnetic"}, "notes_on_the_results": {"notes": ["The plasma frequency is 3.19 eV in the ab plane and 2.49 along c, with a root mean square of 2.98. On their own k-mesh, these sums have 0.27 states per eV and atom at the Fermi level.", "The resistivity times λ is 26.1 × 10⁻¹⁶ Ω m² in the ab plane and 60.0 along c, with a harmonic mean of 32.1."]}, "run_times": {"this_property": ["r²SCAN single point with band energies, 5 runs (8 atoms, 810 k-points, spin-polarised): from 16 s (bands at 72 k-points) to 25 s (bands at 320 k-points) on 16 vCPUs (AMD EPYC), summing to 1.8 min.", "BoltzTraP2, band interpolation and Boltzmann transport, 3 runs (8 atoms): from 17 s (16 bands, 72 irreducible k-points) to 25 s (16 bands, 405 irreducible k-points) on 4 vCPUs (AMD EPYC), summing to 65 s.", "Together these used 33 vCPU-minutes."]}}